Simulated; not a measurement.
{"formula": "CaGaSbO5", "space_group": "C2/c", "property": "spin–orbit splittings at the band edges", "method": {"name": "r²SCAN with spin–orbit coupling", "program": "dft", "known_error": "In our tests on 11 semiconductors with no atom heavier than tellurium, r²SCAN's split-off energies were typically 5% under the measured ones (in Carrier and Wei, arXiv:cond-mat/0403409), while its gaps are usually too narrow, and its spin splittings have had only one test against measurement (Sakano et al., arXiv:1205.3005)."}, "notes": ["The bands, and so the gap, were made self-consistent with spin–orbit coupling, with no atom moved.", "The crystal has an inversion, which with time reversal keeps every level twofold, so no band's spins are split.", "The remaining notes are on the crystal's structure and ground state.", "The gap in r²SCAN is typically 20 to 30% too narrow, by our tests."], "structure": {"cell": {"a": 6.73, "b": 9.093, "c": 7.323, "beta": 114.33}, "sites": [["Ca", "4e", 0, 0.333, 0.25], ["Ga", "4e", 0, 0.6858, 0.25], ["Sb", "4a", 0, 0, 0], ["O", "4e", 0, 0.0781, 0.25], ["O", "8f", 0.1069, 0.2011, 0.6037], ["O", "8f", 0.1917, 0.4472, 0.9219]], "relaxed_in": "r²SCAN", "starting_structure": "a calculated one from the Alexandria database"}, "values": {"r²SCAN_gap_without_the_coupling_eV": 3.25, "r²SCAN_gap_with_the_coupling_eV": 3.25, "valence_top_at": "Γ", "conduction_bottom_at": "Γ", "valence_spin_splitting_meV": 0, "valence_spin_splitting_coefficient_α_eV_Å": 0, "conduction_spin_splitting_meV": 0, "conduction_spin_splitting_coefficient_α_eV_Å": 0}, "ground_state": {"method": "r²SCAN", "program": "dft", "energy_above_hull_meV_per_atom": 0, "magnetic_order": "none"}, "notes_on_the_results": {"notes": ["Without the coupling, neither edge is a threefold level that lies clear of the other bands, so no split-off energy is given."]}, "run_times": {"this_property": ["r²SCAN+SOC single point with band energies (16 atoms, 48 k-points, with a search for the band edges over many further k-points): 22 s on 16 vCPUs (AMD EPYC)."]}}